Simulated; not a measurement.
{"material": "amorphous In₅₁Si₂₇Ge₂₂ oxide", "nominal_atomic_percent": {"Ge": 8.01, "In": 18.58, "O": 63.57, "Si": 9.84}, "how_its_cells_were_made": "The learned potential PET-MAD-S 1.6 cooled 6 melts of about 99 atoms (starting temperature 3700 to 4000 K) at 81 to 89 K/ps, with its pressure corrected to DFT's, to 45% of their starting temperature, and then to 300 K in a few ps. VASP, in r²SCAN+rVV10 without spin, then relaxed each glass's atoms and volume at 0 K. Springs kept the hot anions from pairing. So fast a quench leaves more disorder than a real glass has, and the composition may really crystallise or unmix.", "cell": "Number 3 of 6. One cell's values scatter about the glass's.", "atoms_in_the_cell": {"Ge": 8, "In": 18, "O": 63, "Si": 10}, "structure": {"method": "A learned potential's quench, last relaxed in r²SCAN+rVV10 by our DFT code.", "cubic_cell_side_angstrom": 10.876, "positions_angstrom": {"Ge": [[5.86, 2.49, 10.0], [2.9, 2.12, 9.9], [5.4, 9.15, 6.35], [7.28, 8.29, 10.37], [3.26, 4.82, 6.94], [6.37, 1.45, 2.09], [2.66, 8.77, 6.02], [0.58, 3.98, 8.77]], "In": [[0.76, 2.18, 6.19], [2.09, 10.3, 0.89], [4.35, 9.71, 3.55], [8.93, 7.53, 5.18], [7.73, 10.24, 7.73], [4.11, 1.22, 6.87], [5.29, 3.39, 4.44], [3.73, 6.26, 4.3], [0.45, 5.4, 4.82], [6.26, 6.31, 7.66], [9.91, 9.73, 0.14], [8.21, 4.87, 10.03], [2.57, 4.1, 1.93], [3.24, 5.66, 9.96], [1.22, 7.76, 2.7], [10.42, 3.04, 2.71], [7.22, 8.98, 2.81], [5.83, 4.55, 1.36]], "O": [[3.09, 1.04, 0.33], [3.82, 10.16, 5.7], [4.38, 5.56, 8.19], [0.98, 9.12, 5.55], [2.33, 9.02, 7.78], [2.89, 8.18, 4.16], [2.64, 10.74, 2.94], [4.49, 2.24, 8.95], [8.79, 3.18, 0.23], [0.28, 3.41, 4.64], [6.09, 9.17, 4.73], [9.79, 5.73, 6.25], [10.02, 6.44, 1.22], [0.55, 4.15, 1.22], [5.4, 2.24, 0.81], [7.28, 1.55, 9.63], [6.17, 4.21, 10.16], [1.98, 5.79, 3.09], [7.3, 6.75, 9.56], [10.44, 5.08, 9.82], [7.94, 1.19, 4.45], [8.32, 9.39, 9.47], [1.59, 6.34, 0.2], [2.26, 5.85, 5.88], [0.42, 9.29, 1.61], [7.83, 4.72, 7.96], [4.44, 4.71, 2.91], [5.33, 7.96, 2.47], [1.93, 5.06, 8.38], [8.22, 3.47, 5.67], [7.62, 5.57, 1.2], [9.76, 0.77, 10.4], [4.19, 7.77, 6.36], [7.81, 0.92, 1.24], [3.21, 8.55, 1.17], [10.34, 0.42, 5.23], [8.91, 9.7, 3.75], [10.01, 1.08, 2.73], [6.68, 8.33, 7.31], [2.22, 1.16, 5.22], [3.33, 3.75, 10.86], [5.6, 8.69, 10.76], [5.88, 10.7, 2.49], [4.6, 6.32, 0.53], [8.1, 7.08, 3.27], [6.65, 3.01, 2.88], [9.35, 9.15, 6.52], [4.24, 1.76, 3.72], [5.63, 10.62, 7.38], [8.31, 1.17, 7.06], [2.94, 3.08, 6.82], [8.22, 8.59, 0.96], [9.36, 4.77, 3.17], [4.68, 4.95, 5.68], [2.65, 0.69, 8.46], [1.82, 2.38, 2.76], [10.55, 3.33, 7.48], [7.37, 6.05, 5.85], [0.37, 10.82, 7.51], [5.97, 2.17, 6.01], [10.7, 7.21, 4.09], [1.23, 2.62, 9.63], [1.03, 9.9, 9.92]], "Si": [[0.23, 5.52, 0.43], [8.78, 5.97, 2.29], [7.61, 1.97, 5.87], [1.61, 10.3, 8.48], [8.5, 1.63, 10.8], [9.28, 0.37, 3.95], [2.67, 1.34, 3.67], [4.66, 7.89, 0.98], [10.68, 10.01, 6.2], [8.41, 4.89, 6.44]]}}, "density": {"method": "The volume that VASP's r²SCAN+rVV10 gave after the learned potential's quench.", "known_error": "It was 4% from the measured density (root mean square) in 45 oxide glasses and dense films.", "g_per_cm3": 5.08}, "thermal_conductivity": {"method": "Calculated by the harmonic theory of Allen and Feldman, in r²SCAN+rVV10 without spin, by our plane-wave PAW DFT code. That relaxed the cell's atoms again at its volume, to 0.003 eV/Å, and found its force constants by perturbation theory, at 500 eV and Γ. They were interpolated to 4×4×4 wavevectors, with the long-ranged forces of the Born charges. A mode's diffusivity sums its couplings to the others by the heat flux, and we gave that sum's delta function a Gaussian's standard deviation of 1.2 meV, which is four spacings of the lower half of the modes. The modes have Bose–Einstein statistics, and the structure is frozen at every temperature. Anharmonicity, the long free paths of sound waves, any electrons' heat and a film's interfaces are left out.", "known_error": "It usually reads low, and it failed its check on films. For about 55 bulk oxide glasses at room temperature, it gave a median 0.8 of the measured value, and 0.65 to 1.1 for eight in ten. About a quarter of those were measured as diffusivities, which we multiplied by our own heat capacities. For 19 oxide and nitride films the median was 0.8 too, but that range was 0.5 to 1.6, and it predicted the changes between one laboratory's films no better than assuming none. In–Zn and In–Ga–Zn oxides read 0.45 to 0.75, and no oxide of Hf or Zr could be checked. Other temperatures are nearly unchecked, and the cold values can be much lower still, as Si₃N₄'s was at 100 K.", "at_300_k_w_per_m_k": 0.625, "along_x_y_and_z_at_300_k_w_per_m_k": [0.624, 0.602, 0.648], "by_temperature_w_per_m_k": {"100 K": 0.367, "150 K": 0.471, "200 K": 0.541, "250 K": 0.589, "300 K": 0.625, "400 K": 0.67, "500 K": 0.697, "600 K": 0.714}}, "dielectric_response": {"method": "Perturbation theory in r²SCAN+rVV10 by our DFT code, on a shifted 2×2×2 mesh, with the ions' part from the harmonic modes at Γ. One soft mode can dominate that part in a cell.", "known_error": "These weren't themselves checked against measurements. In 356 oxide cells both constants were a median 2% above those of a method in VASP, whose static constant erred by about 25% against measured oxides. That one was 1.6 to 1.8 times too high for five of nine films with much La or Zr, and only 0.4 to 0.6 of the four highest measured constants, those of Nb₂O₅, SrTa₂O₆, LaLuO₃ and a bismuth borate.", "electronic_dielectric_constant": 3.39, "static_dielectric_constant": 11.4, "mean_born_charges_e": {"Ge": 3.4, "In": 3.25, "O": -1.88, "Si": 3.25}}, "run_times": ["r²SCAN+rVV10 relaxation, perturbation theory with a field and Allen–Feldman sums in our DFT code (99 atoms): 570 s on 16 vCPUs (AMD EPYC)."]}